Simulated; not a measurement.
{"formula": "Ti5Ni4P4", "space_group": "I4/m", "property": "electric field gradients and quadrupole couplings", "method": {"name": "r²SCAN", "program": "our DFT code", "known_error": "In our tests on 74 crystals, 83 quadrupole couplings of various elements lay typically 10% from the measured ones, and within 25% four times in five, though small ones can be far off."}, "notes": ["The gradients are for atoms at rest. Vzz is the tensor's principal value of largest size. A coupling is the size of eQVzz/h, for the isotope's tabulated quadrupole moment Q (Stone, IAEA, INDC(NDS)-0833, 2021). A site's number counts its element's sites in the structure's order.", "The gradient at Ni is less sure than the known error says. In our repeats of gradients over 0.3 × 10²¹ V/m² that passed our other checks, our DFT code's and VASP's sizes differed by over a quarter at 17 of 48 sites of Ni and 12 of 44 of Ir, against 4% of all others."], "caution": "Some of these results are doubtful; see the notes after them.", "structure": {"cell": {"a": 9.739, "c": 3.486}, "sites": [["Ti", "2a", 0, 0, 0], ["Ti", "8h", 0.2997, 0.3723, 0], ["Ni", "8h", 0.1082, 0.5836, 0], ["P", "8h", 0.059, 0.252, 0]], "relaxed_in": "r²SCAN", "starting_structure": "a calculated one, made by putting other elements into a structure from the Materials Project or the Crystallography Open Database and relaxing it with the learned potential PET-OMat"}, "values": {"sites": {"Ti1": {"Vzz_1e21_V_per_m2": -0.67, "asymmetry": 0.0, "Vzz_axis": "along c", "isotope": "49Ti", "quadrupole_coupling_size_MHz": 4.0, "highest_NQR_line_MHz": 0.857}, "Ti2": {"Vzz_1e21_V_per_m2": -1.72, "asymmetry": 0.05, "Vzz_axis": "at right angles to c", "isotope": "49Ti", "quadrupole_coupling_size_MHz": 10.3, "highest_NQR_line_MHz": 2.2}, "Ni": {"Vzz_1e21_V_per_m2": 2.66, "asymmetry": 0.08, "isotope": "61Ni", "quadrupole_coupling_size_MHz": 10.4, "highest_NQR_line_MHz": 5.21}, "P": {"Vzz_1e21_V_per_m2": 0.75, "asymmetry": 0.2}}}, "ground_state": {"method": "r²SCAN", "program": "our DFT code", "energy_above_hull_meV_per_atom": 3, "magnetic_order": "none"}, "notes_on_the_results": {"notes": ["At Ni and P, a coarser mesh of k-points may change the gradient by up to a quarter, or by 0.04 × 10²¹ V/m² where it is small."]}, "run_times": {"this_property": ["Our DFT code, r²SCAN single point with electric field gradients, 2 runs (13 atoms): 10 s (625 k-points) and 19 s (1,296 k-points) on 16 vCPUs (AMD EPYC)."]}}